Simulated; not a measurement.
{"formula": "RbK(OH)Cl", "space_group": "P2_1/m", "property": "effective masses", "method": {"name": "r²SCAN without spin–orbit coupling or phonons, as the bare bands' conductivity masses, averaged over each edge's carriers at 300 K", "program": "The DFT code and BoltzTraP2 26.3.1", "known_error": "We have no test on bands as narrow as its holes', whose masses depend strongly on the functional, and whose real carriers often hop as small polarons, while in our tests the electrons' masses of 12 semiconductors were 8% off HSE06's."}, "notes": ["A carrier's mass is the harmonic mean over directions.", "The distance to the next band is the least at one k-point, among the states within 0.1 eV of the edge.", "Values are capped at 50 mₑ. A heavier mass is only rough, and the interpolation's noise can make it far too light.", "Coordinates of k are in the reciprocal axes of the conventional cell.", "The remaining notes are on the crystal's structure and ground state.", "The gap in r²SCAN is typically 20 to 30% too narrow, by our tests."], "values": {"electron_mass_mₑ": 0.46, "electron_masses_by_direction_mₑ": {"at 6° from the normal to the bc plane": 0.43, "across that direction": 0.47}, "electron_density_of_states_mass_mₑ": 0.45, "effective_density_of_conduction_states_at_300_K_per_cm3": 7.6e+18, "conduction_bottom_at": "Γ", "distance_to_the_next_conduction_band_eV": 1.58, "hole_mass_mₑ": 25, "hole_masses_by_direction_mₑ": {"along b": 11, "at 2° from c": "over 50", "at 2° from the normal to the bc plane": "over 50"}, "hole_density_of_states_mass_mₑ": 31, "effective_density_of_valence_states_at_300_K_per_cm3": 4.4e+21, "valence_top_at": "zone-boundary point k = (0.5, 0.5, −0.5)", "distance_to_the_next_valence_band_eV": 0.0}, "structure": {"cell": {"a": 6.412, "b": 4.323, "c": 8.399, "beta": 106.09}, "sites": [["Rb", "2e", 0.2298, 0.25, 0.4534], ["K", "2e", 0.2106, 0.25, 0.8863], ["O", "2e", 0.7979, 0.25, 0.3234], ["H", "2e", 0.6432, 0.25, 0.2735], ["Cl", "2e", 0.6892, 0.25, 0.8242]], "relaxed_in": "r²SCAN", "starting_structure": "a calculated one from the Open Quantum Materials Database"}, "ground_state": {"method": "r²SCAN", "program": "dft", "energy_above_hull_meV_per_atom": 19, "magnetic_order": "none"}, "notes_on_the_results": {"notes": ["Holes, whose edge lies at the zone-boundary point k = (0.5, 0.5, −0.5): 10.6 mₑ along b, 67 at 2° from c and 110 at 2° from the normal to the bc plane, with a harmonic mean of 25.5. Their density-of-states mass, with all bands and valleys, is 31.5 mₑ. Two bands meet at the edge, to within 5 meV."]}, "run_times": {"this_property": ["r²SCAN single point with band energies, 2 runs (10 atoms, 50 k-points): 7 s (bands at 5 k-points) and 14 s (bands at 72 k-points) on 4 vCPUs (Intel Xeon).", "r²SCAN single point with band energies, 4 runs (10 atoms, 50 k-points): from 4 s (bands at 299 k-points) to 14 s (bands at 320 k-points) on 16 vCPUs, summing to 36 s.", "BoltzTraP2, band interpolation and Boltzmann transport (10 atoms, 5 bands, 465 irreducible k-points): 22 s on 4 vCPUs (AMD EPYC).", "Together these used 12 vCPU-minutes."]}}